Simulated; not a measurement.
{"formula": "RbNd2CuS4", "space_group": "Cmcm", "property": "elastic stiffness", "method": {"name": "r²SCAN, from the stresses under strains of about 1% with the atoms relaxed, at 0 K", "program": "our DFT code", "known_error": "In our tests of r²SCAN on semiconductors and insulators without moments, the bulk modulus was typically 6% from the measured one (167 crystals), and the shear modulus 4%, mostly too high (57)."}, "notes": ["The constants are the independent ones, in Voigt's notation, with x along a and y in the plane of a and b.", "The first three moduli are a polycrystal's, as Hill's means of Reuss's and Voigt's bounds, and they give the sound speeds and the Debye temperature. The hydrostatic bulk modulus is a single crystal's, in the limit of zero pressure. The minimum conductivity is Cahill's estimate of what vibrations alone would carry in the same solid fully disordered, at high temperature, and isn't the crystal's.", "An elastically stable crystal can still have unstable vibrations.", "With 4f held in the core, any softening from those electrons' order or their response to a strain is left out. In our tests on 19 such crystals of trivalent lanthanides, eight of them elements, the bulk modulus was typically 4% from the measured one.", "The remaining notes are on the crystal's structure and ground state.", "Nd is calculated as trivalent, with its 4f electrons held in the core, so their moment and levels are left out. Its PAW file is pslibrary's, regenerated with an added f projector that was set by agreement with VASP.", "r²SCAN puts Cu's and Ag's filled d levels too high, so such a compound's gap is typically 0.6 to 1.1 eV too narrow, and can close."], "values": {"bulk_modulus_GPa": 52.9, "shear_modulus_GPa": 30.1, "young_modulus_GPa": 75.8, "poisson_ratio": 0.26, "elastically_stable": true, "elastic_constants_GPa": {"C11": 108, "C12": 33.7, "C13": 24.2, "C22": 79.0, "C23": 38.9, "C33": 96.9, "C44": 23.9, "C55": 28.8, "C66": 39.6}, "density_g_per_cm3": 4.64, "hydrostatic_bulk_modulus_GPa": 52.8, "bulk_modulus_bounds_GPa": [52.8, 53.0], "shear_modulus_bounds_GPa": [29.2, 30.9], "universal_anisotropy_index": 0.3, "bulk_over_shear_modulus": 1.76, "young_moduli_along_x_y_z_GPa": [92.7, 57.7, 77.1], "linear_compressibilities_along_x_y_z_per_TPa": [5.65, 7.3, 5.98], "longitudinal_sound_speed_km_per_s": 4.48, "transverse_sound_speed_km_per_s": 2.55, "mean_sound_speed_km_per_s": 2.83, "debye_temperature_K": 287, "minimum_lattice_thermal_conductivity_W_per_m_K": 0.62}, "structure": {"cell": {"a": 4.088, "b": 14.112, "c": 14.05}, "sites": [["Rb", "4c", 0, 0.1054, 0.25], ["Nd", "8f", 0, 0.3653, 0.0612], ["Cu", "4c", 0, 0.8347, 0.25], ["S", "4a", 0, 0, 0], ["S", "4c", 0, 0.4234, 0.25], ["S", "8f", 0, 0.2606, 0.6135]], "relaxed_in": "r²SCAN", "starting_structure": "a measured one from the Crystallography Open Database"}, "ground_state": {"method": "r²SCAN", "program": "our DFT code", "energy_above_hull_meV_per_atom": 0, "magnetic_order_without_4f_moments": "none"}, "run_times": {"this_property": ["Our DFT code, r²SCAN relaxation in a fixed cell for the elastic constants, 7 runs (16 atoms, 48 k-points): from 15 s (3 steps) to 30 s (5 steps) on 16 vCPUs (AMD EPYC), summing to 2.4 min."]}}